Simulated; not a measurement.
{"guest": "Mo", "face": "CoSi(100)", "about": "Mo in place of Si, from the face inwards. That bears on whether it gathers at the face of a growing film of CoSi, or is buried in it. The face was cut from the crystal with a = 4.42 Å, with Co and Si outermost. In r²SCAN+rVV10 a thinner clean slab has a lower magnetic state, which isn't used.", "method": "Plane-wave PAW DFT in VASP 6.6.1, with its usual datasets at 450 eV. rev-vdW-DF2 made the structures, from the proposals of the learned potential PET-MAD. RPBE, BEEF-vdW and r²SCAN+rVV10 are single points on those, with all lengths scaled to each one's own lattice. The face is an ideal one, in a small cell with no other defect, and energies are electronic unless they say otherwise. The slab is Co40Si40, 9.7 Å thick with its lowest 24 atoms held, in a cell of 0.78 nm² by 23.3 Å. Its k-mesh is 3×3 for structures and 4×4 shifted for energies, which are extrapolated from a Gaussian smearing of 0.2 eV, and have a dipole correction. The slab's runs have no spin, and each state was tested for a magnet from one start in rev-vdW-DF2. Against rev-vdW-DF2's, lengths are +0.9% in RPBE, +0.3% in BEEF-vdW, -0.9% in r²SCAN+rVV10. The guest is counted from solid Mo, and the atom that it replaces from solid Si, which needn't be in equilibrium with this compound.", "search": "One Si atom was replaced in each of 4 of its planes. At each site, PET-MAD relaxed 32 starts up to 1.5 Å off the site, and DFT the lowest one or two that stayed within 2.4 Å of it and left the other atoms on theirs. Any structure in which whole planes of the film had slid was set aside, even if lower, since these values are for the unfaulted film. The guest may be lower between the atoms, on top of the face, or where a neighbour has filled the site, none of which is sought here, and nor is any barrier.", "known_errors": ["Our check against measurements, mostly quoted ones, had only lone atoms in pure metals, with no halogen and only two on a lattice site. It added the interstitials' zero-point energies. For the deepest H's energy against the enthalpy of solution in the bulk, in 14 cases (H), rev-vdW-DF2 was off by a mean 0.11 eV (24% of their mean size), and by 21% in the changes between them, which met our mark. The first figure is 42% in RPBE, 52% in BEEF-vdW and 23% in r²SCAN+rVV10. For the face's state against the deepest, beside the enthalpy of segregation, in 15 cases (C, S, Si and H), rev-vdW-DF2 was off by a mean 0.29 eV (23% of their mean size), and by 56% in the changes between them, which missed our mark. The first figure is 25% in RPBE, 25% in BEEF-vdW and 30% in r²SCAN+rVV10. Those on a lattice site were off by 0.70 eV (50%) and 0.75 eV (79%), against measurements that we had marked beforehand as weak.", "In random samples, the differences between a case's states and tops moved by a mean 0.01 eV (1% of their mean size) and at most 0.10 eV, in 174 cases, with two more k-points each way in rev-vdW-DF2. Lone atoms' formation energies then moved by a mean 0.01 eV (1% of their mean size) and at most 0.14 eV, in 171 cases. The Bader charges' grid wasn't tested.", "Our DFT code, a second code with its own datasets, differed on the energies between states and tops by a mean 0.02 eV (1% of their mean size) and at most 0.14 eV, in 122 cases, and in r²SCAN+rVV10 by a mean 0.02 eV (1% of their mean size) and at most 0.15 eV, in 122 cases. It didn't repeat the formation energies.", "On lattice sites, a larger slab moved those differences in rev-vdW-DF2 by a mean 0.11 eV (13% of their mean size) and at most 0.53 eV, in 18 cases, and the formation energies by a mean 0.09 eV (5% of their mean size) and at most 0.59 eV, in 20 cases.", "Between the atoms, a larger slab moved those differences in rev-vdW-DF2 by a mean 0.08 eV (4% of their mean size) and at most 0.37 eV, in 9 cases, and the formation energies by a mean 0.05 eV (4% of their mean size) and at most 0.20 eV, in 9 cases.", "With three times the starts, on the same potential, 1 of 119 states and 1 of 15 tops were new or over 0.05 eV lower."], "sites": [{"site_under_the_outermost_atoms_Å": 0.0, "the_guest_lies": "in the site", "formation_energy_eV": {"rev-vdW-DF2": 1.95, "RPBE": 1.88, "BEEF-vdW": 1.93, "r²SCAN+rVV10": 2.08, "range": "0.20 eV, 10% of their mean size", "signs": "agree"}, "energy_over_that_at_4.4_Å_eV": {"rev-vdW-DF2": -0.07, "RPBE": -0.11, "BEEF-vdW": -0.14, "r²SCAN+rVV10": -0.23, "range": "0.16 eV, 116% of their mean size", "signs": "agree"}, "in_rev-vdW-DF2": {"move_off_the_site_Å": 0.21, "height_over_the_clean_face's_outermost_atoms_Å": 0.16, "nearest_neighbours_Å": {"Co": [2.37, 2.41, 2.41, 2.44, 2.47], "Si": [2.67, 2.72, 2.8]}, "bader_charge_e": 0.54, "largest_move_of_a_film_atom_Å": 0.09, "it_and_its_neighbours_Å": "Mo 0.00 0.00 0.16; Co 2.14 -0.01 -0.87; Co -0.96 2.20 -0.06; Co -0.97 -2.20 -0.08; Co -0.04 -0.92 -2.11; Co -2.25 -0.03 -0.84; Si 1.28 2.22 -0.59; Si 1.26 -2.29 -0.57; Si -0.89 1.31 -2.15"}}, {"site_under_the_outermost_atoms_Å": 0.6, "the_guest_lies": "in the site", "formation_energy_eV": {"rev-vdW-DF2": 1.57, "RPBE": 1.56, "BEEF-vdW": 1.59, "r²SCAN+rVV10": 1.73, "range": "0.17 eV, 11% of their mean size", "signs": "agree"}, "energy_over_that_at_4.4_Å_eV": {"rev-vdW-DF2": -0.44, "RPBE": -0.44, "BEEF-vdW": -0.48, "r²SCAN+rVV10": -0.57, "range": "0.13 eV, 27% of their mean size", "signs": "agree"}, "in_rev-vdW-DF2": {"move_off_the_site_Å": 0.04, "height_over_the_clean_face's_outermost_atoms_Å": -0.65, "nearest_neighbours_Å": {"Co": [2.32, 2.37, 2.41, 2.43, 2.46, 2.53], "Si": [2.71, 2.72, 2.76, 2.81]}, "bader_charge_e": 0.62, "largest_move_of_a_film_atom_Å": 0.11, "it_and_its_neighbours_Å": "Mo 0.00 0.00 -0.65; Co -2.22 0.01 0.01; Co 2.28 0.07 -0.03; Co 0.93 -2.21 -0.85; Co 0.90 2.25 -0.84; Co -1.33 1.37 -2.20; Co 0.01 -0.89 -3.02; Si -1.37 -2.22 0.08; Si -1.37 2.23 0.07; Si -2.15 -0.85 -2.16; Si 0.88 1.35 -2.95"}}, {"site_under_the_outermost_atoms_Å": 3.0, "the_guest_lies": "in the site", "formation_energy_eV": {"rev-vdW-DF2": 1.96, "RPBE": 1.96, "BEEF-vdW": 2.03, "r²SCAN+rVV10": 2.25, "range": "0.29 eV, 14% of their mean size", "signs": "agree"}, "energy_over_that_at_4.4_Å_eV": {"rev-vdW-DF2": -0.05, "RPBE": -0.04, "BEEF-vdW": -0.04, "r²SCAN+rVV10": -0.06, "range": "0.02 eV, of values near zero", "signs": "agree"}, "in_rev-vdW-DF2": {"move_off_the_site_Å": 0.05, "height_over_the_clean_face's_outermost_atoms_Å": -2.95, "nearest_neighbours_Å": {"Co": [2.4, 2.41, 2.42, 2.42, 2.45, 2.46, 2.47], "Si": [2.68, 2.74, 2.76, 2.77, 2.77, 2.84]}, "bader_charge_e": 0.67, "largest_move_of_a_film_atom_Å": 0.17, "it_and_its_neighbours_Å": "Mo 0.00 0.00 -2.95; Co -0.93 -2.21 -3.01; Co 2.27 0.06 -2.14; Co -2.25 0.09 -2.08; Co -0.11 1.02 -0.76; Co -0.95 2.26 -2.97; Co 1.40 -1.37 -4.44; Co 0.01 0.93 -5.24; Si 1.39 -2.16 -2.19; Si -0.83 -1.35 -5.19; Si 2.19 0.87 -4.39; Si 1.34 2.28 -2.14; Si -2.22 0.88 -4.35; Si -0.92 -1.27 -0.58"}}, {"site_under_the_outermost_atoms_Å": 4.4, "the_guest_lies": "in the site", "formation_energy_eV": {"rev-vdW-DF2": 2.01, "RPBE": 2.0, "BEEF-vdW": 2.07, "r²SCAN+rVV10": 2.31, "range": "0.31 eV, 15% of their mean size", "signs": "agree"}, "in_rev-vdW-DF2": {"move_off_the_site_Å": 0.15, "height_over_the_clean_face's_outermost_atoms_Å": -4.3, "nearest_neighbours_Å": {"Co": [2.38, 2.4, 2.4, 2.42, 2.46, 2.46, 2.47], "Si": [2.68, 2.71, 2.71, 2.77, 2.77, 2.79]}, "bader_charge_e": 0.66, "largest_move_of_a_film_atom_Å": 0.26, "it_and_its_neighbours_Å": "Mo 0.00 0.00 -4.30; Co -0.01 -0.92 -2.10; Co -0.95 2.21 -4.34; Co 2.21 -0.04 -5.25; Co 1.37 1.39 -2.87; Co -2.27 -0.06 -5.26; Co -0.05 -0.98 -6.56; Co -0.97 -2.27 -4.38; Si 1.34 2.15 -5.17; Si -0.88 1.36 -2.12; Si 2.16 -0.88 -2.92; Si 1.30 -2.28 -5.19; Si -2.26 -0.89 -2.97; Si -0.91 1.30 -6.60"}}], "doubts": ["Some of these results are doubtful; see the notes after them."], "notes_on_the_results": {"doubts": ["The clean slab may be a magnet, as its test with spin gave no usable energy."]}, "run_times": ["rev-vdW-DF2 single points on a crystal at several volumes in VASP, 3 runs (1 to 8 atoms): 353 to 525 s each on 16 vCPUs (AMD EPYC).", "RPBE single points on a crystal at several volumes in VASP, 3 runs (1 to 8 atoms): 23 to 93 s each on 16 vCPUs (AMD EPYC).", "BEEF-vdW single points on a crystal at several volumes in VASP, 3 runs (1 to 8 atoms): 395 to 598 s each on 16 vCPUs (AMD EPYC).", "r²SCAN+rVV10 single points on a crystal at several volumes in VASP, 3 runs (1 to 8 atoms): 94 to 367 s each on 16 vCPUs (AMD EPYC).", "a search with the learned potential PET-MAD, 5 runs (80 atoms): 65 to 114 s each on 16 vCPUs (AMD EPYC).", "rev-vdW-DF2 relaxation of a slab in VASP, with the learned potential PET-MAD choosing the steps, 6 runs (80 atoms): 708 to 1,248 s each on 16 vCPUs (AMD EPYC, Intel Xeon).", "rev-vdW-DF2 single point on a slab in VASP, with Bader's charges by critic2, 5 runs (80 atoms): 580 to 1,147 s each on 16 vCPUs (AMD EPYC, Intel Xeon).", "RPBE, BEEF-vdW and r²SCAN+rVV10 single points on a slab in VASP, 5 runs (80 atoms): 2,099 to 5,059 s each on 16 vCPUs (AMD EPYC, Intel Xeon).", "rev-vdW-DF2 test for spin in VASP, 5 runs (80 atoms): 1,627 to 7,568 s each on 16 vCPUs (AMD EPYC, Intel Xeon)."]}